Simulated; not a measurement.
{"formula": "C17H14ClNO", "space_group": "P2_1", "property": "relaxed structure and formation energy", "method": {"name": "r²SCAN+rVV10", "program": "dft", "known_error": "On molecular and organic crystals with hydrogen in our tests, none with a Hubbard U, it put 14 formation energies 0.1 eV per atom below their measured enthalpies, and made volumes 5% too small, on average. Its competing phases and elements may have used any of our builds. Put on one zero, their energies agreed within 0.13 meV per atom in nine of ten, but about one magnetic run in fifty ended in another state."}, "notes": ["The hull is built from a list of measured and predicted phases of these elements, in the same method. Most of those were relaxed by a learned potential and then loosely by DFT, which in a few left the potential's cell as it was.", "The formation energy leaves out zero-point energy, which matters with so much hydrogen, and in our tests those of compounds rich in N–H bonds lay 0.06 to 0.19 eV per atom below their measured enthalpies.", "The cohesive energy is relative to free atoms, and not to free molecules.", "An organic compound can lie far above the hull and still keep, since its bonds change only over high barriers.", "The groups are judged by their atoms' distances, and leave out bonds to metals.", "A label such as C1 counts that element's sites, in the structure's order.", "The formation energy is relative to graphite, H₂ molecules, O₂ molecules, N₂ molecules and Cl₂ molecules.", "Our list of phases has no other structure of this formula, so none was compared.", "In a crystal of molecules, the gap in r²SCAN+rVV10 was typically 35 to 45% narrower than by G₀W₀ in our tests."], "structure": {"cell": {"a": 4.957, "b": 8.751, "c": 16.23, "beta": 94.89}, "sites": [["C", "2a", 0.025, 0.0089, 0.4223], ["C", "2a", 0.0495, 0.9906, 0.8482], ["C", "2a", 0.0486, 0.3946, 0.6344], ["C", "2a", 0.0664, 0.5, 0.0893], ["C", "2a", 0.0901, 0.8331, 0.7233], ["C", "2a", 0.1079, 0.522, 0.5059], ["C", "2a", 0.112, 0.4145, 0.9477], ["C", "2a", 0.1872, 0.9749, 0.7728], ["C", "2a", 0.1944, 0.51, 0.0146], ["C", "2a", 0.2362, 0.4225, 0.8746], ["C", "2a", 0.2602, 0.2951, 0.6205], ["C", "2a", 0.3186, 0.423, 0.4917], ["C", "2a", 0.3421, 0.1679, 0.6782], ["C", "2a", 0.3968, 0.3112, 0.5494], ["C", "2a", 0.4045, 0.6148, 0.006], ["C", "2a", 0.4424, 0.5281, 0.8678], ["C", "2a", 0.4724, 0.1248, 0.0673], ["H", "2a", 0.0523, 0.6393, 0.2948], ["H", "2a", 0.0492, 0.8328, 0.0462], ["H", "2a", 0.0577, 0.8835, 0.3103], ["H", "2a", 0.0475, 0.6099, 0.4611], ["H", "2a", 0.1239, 0.3457, 0.2976], ["H", "2a", 0.116, 0.7307, 0.7613], ["H", "2a", 0.188, 0.0869, 0.4112], ["H", "2a", 0.1747, 0.3466, 0.8237], ["H", "2a", 0.2069, 0.8208, 0.6696], ["H", "2a", 0.3104, 0.2057, 0.0741], ["H", "2a", 0.4057, 0.9665, 0.7891], ["H", "2a", 0.4217, 0.4349, 0.4357], ["H", "2a", 0.473, 0.6879, 0.0575], ["H", "2a", 0.4389, 0.7338, 0.4605], ["O", "2a", 0.425, 0.6153, 0.316], ["N", "2a", 0.1449, 0.1121, 0.7219], ["Cl", "2a", 0.4011, 0.0387, 0.2237]], "relaxed_in": "r²SCAN+rVV10", "before_relaxation": {"source": "a measured one from the Crystallography Open Database", "space_group": "P2_1", "cell": {"a": 4.975, "b": 9.003, "c": 16.327, "beta": 94.27}, "sites": [["C", "2a", 0.0211, 0, 0.4213], ["C", "2a", 0.0456, 0.9959, 0.8489], ["C", "2a", 0.0483, 0.3872, 0.6347], ["C", "2a", 0.0681, 0.5042, 0.0893], ["C", "2a", 0.0955, 0.8389, 0.7262], ["C", "2a", 0.1112, 0.5125, 0.5073], ["C", "2a", 0.1223, 0.4158, 0.9487], ["C", "2a", 0.187, 0.9791, 0.7732], ["C", "2a", 0.1982, 0.5131, 0.0135], ["C", "2a", 0.2452, 0.4226, 0.8758], ["C", "2a", 0.2558, 0.2889, 0.6197], ["C", "2a", 0.3164, 0.414, 0.4919], ["C", "2a", 0.3369, 0.1653, 0.6775], ["C", "2a", 0.3908, 0.304, 0.5486], ["C", "2a", 0.3999, 0.6174, 0.0032], ["C", "2a", 0.444, 0.5279, 0.867], ["C", "2a", 0.4772, 0.1258, 0.0702], ["H", "2a", 0.015, 0.631, 0.2916], ["H", "2a", 0.0153, 0.8445, 0.0449], ["H", "2a", 0.0455, 0.8772, 0.317], ["H", "2a", 0.0614, 0.5884, 0.4687], ["H", "2a", 0.0975, 0.346, 0.2903], ["H", "2a", 0.1284, 0.7519, 0.7617], ["H", "2a", 0.1594, 0.0685, 0.4105], ["H", "2a", 0.1943, 0.356, 0.8323], ["H", "2a", 0.1968, 0.8288, 0.6773], ["H", "2a", 0.3409, 0.1976, 0.0773], ["H", "2a", 0.3847, 0.9708, 0.7888], ["H", "2a", 0.4057, 0.422, 0.4426], ["H", "2a", 0.4537, 0.6833, 0.0468], ["H", "2a", 0.4652, 0.7386, 0.4612], ["O", "2a", 0.4309, 0.6157, 0.3168], ["N", "2a", 0.1408, 0.1108, 0.7215], ["Cl", "2a", 0.4002, 0.0372, 0.2246]]}}, "values": {"formation_energy_eV_per_atom": -0.037, "energy_above_hull_meV_per_atom": 257, "cohesive_energy_eV_per_atom": 5.12, "band_gap_eV": 3.51, "gap_is_direct": false, "least_direct_gap_eV": 3.57, "density_g_per_cm3": 1.34, "volume_Å3_per_atom": 10.32, "magnetic_order": "none", "covalent_groups_of_non_metals_per_formula_unit": {"C17H14ClNO": 1}, "dimensions_of_bonding": 0, "is_polar": true, "nearest_neighbours_Å": {"H–N": 1.02, "C–H": 1.08, "C–C": 1.21, "C–O": 1.24, "C–Cl": 1.73}, "neighbours": {"C1, C3, C6, C7, C10, C12, C14, C15 and C17": "1 H at 1.08 Å and 2 C at 1.39 to 1.40 Å (C–C–C 119 to 121°)", "C2 and C4": "2 C (1 at 1.21 and 1 at 1.42 to 1.46 Å) (178° apart)", "C5": "3 H at 1.09 Å and 1 C at 1.53 Å", "C8": "1 H at 1.10 Å, 2 C at 1.46 and 1.53 Å and 1 N at 1.46 Å", "C9 and C11": "3 C at 1.39 to 1.49 Å", "C13": "1 O at 1.24 Å, 1 N at 1.35 Å and 1 C at 1.49 Å", "C16": "2 C at 1.39 Å (122° apart) and 1 Cl at 1.73 Å", "H1": "1 N at 1.02 Å, facing 1 O at 1.86 Å (N–H···O 159°)", "H2, H3, H4, H5, H6, H7, H8, H9, H10, H11, H12, H13 and H14": "1 C at 1.08 to 1.10 Å", "O": "1 C at 1.24 Å", "N": "1 H at 1.02 Å and 2 C at 1.35 and 1.46 Å (C–N–C 121°)", "Cl": "1 C at 1.73 Å"}, "lowest_mixture_of_other_formulas": [{"formula": "C", "share_of_atoms": 0.441}, {"formula": "CH4", "space_group": "I-43m", "share_of_atoms": 0.294, "formation_energy_eV_per_atom": -0.258, "structure_is_from": "the Materials Project"}, {"formula": "NH4Cl", "space_group": "P-43m", "share_of_atoms": 0.176, "formation_energy_eV_per_atom": -0.706, "structure_is_from": "the Materials Project"}, {"formula": "H2O", "space_group": "R-3", "share_of_atoms": 0.088, "formation_energy_eV_per_atom": -1.067, "structure_is_from": "the Materials Project"}], "energy_above_that_mixture_meV_per_atom": 257}, "measured": ["Measured at 100 K: a = 4.975 Å, b = 9.003 Å, c = 16.327 Å and β = 94.27° (Journal of the American Chemical Society, 2010; COD 4103144). The relaxed volume is 3.8% smaller. In the measured cell, the relaxed fractional coordinates put every atom but H within 0.09 Å of its measured place, and every H within 0.23 Å. A measured place of H is often rough, above all where it was found with X-rays, which hardly see H and put it too near the atom that it is bonded to."], "notes_on_the_results": {"notes": ["DFT reaches this structure both by itself and after a learned potential has taken the relaxation's first steps. No distortion of lower symmetry was looked for, except any that an order of spins or orbitals brings, so the crystal may be unstable against one.", "The strongest bonds, judged by their lengths, form separate C₁₇H₁₄ONCl groups, and the shortest contact between those is H–O at 1.86 Å. Between atoms other than H it is O–N at 2.84 Å.", "No moments survive from a start with parallel spins.", "The band gap is indirect, from the zone-boundary point k = (0.5, 0, 0) to Γ. The least direct gap lies at the zone-boundary point k = (0.5, 0, 0). Here k is in the reciprocal axes of the conventional cell."]}, "run_times": {"relaxation_and_ground_state": ["The learned potential PET-MAD, first guess at the structure, which DFT may not use (68 atoms): 54 s on 4 vCPUs (Intel Xeon).", "r²SCAN+rVV10 single point, 2 runs (68 atoms, 16 k-points, spin-polarised): 30 to 42 s each on 16 vCPUs (Intel Xeon).", "r²SCAN+rVV10 relaxation, 4 runs (68 atoms): from 23 s (16 k-points, 2 steps) to 76 s (16 k-points, 15 steps) on 16 vCPUs (Intel Xeon), summing to 3.3 min.", "r²SCAN+rVV10 single point with band energies, 3 runs (68 atoms, 16 k-points): from 37 s (bands at 26 k-points) to 50 s (bands at 15 k-points) on 16 vCPUs (Intel Xeon), summing to 2.2 min.", "Together these used 1.9 vCPU-hours."]}}